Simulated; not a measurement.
{"formula": "YBiSe3", "space_group": "P2_1/m", "property": "point defect", "of": {"defect": "Bi on Se's site", "site": ["Se", "2e", 0.748, 0.25, -0.0154]}, "method": {"name": "r²SCAN+rVV10 supercell at one k-point, searched from several starting structures in PBEsol, corrected for its size, and set against HSE06's band edges", "program": "VASP 6.6.1, with our DFT code for the band edges and the permittivity, and pydefect 0.10.1 for the correction"}, "notes": ["Charges from +3 to −1 were calculated, in a supercell of 50 atoms whose images lie 10.9 Å apart. There, at one mean-value k-point, away from Γ, VASP relaxed 19 defect structures with PBEsol, and then, with r²SCAN+rVV10, the best at each charge that the defect held. A relaxation stops, often at its first step in the second functional, once it is predicted to gain under 4 meV more in the first or 8 meV in the second, and that gain is counted. One that runs out of steps may have up to 50 meV left. The size correction (after Kumagai and Oba) uses a static permittivity of 12 to 38 by axis. Of three sites it is on the one that is lowest at a charge of −1, by 1.31 and 1.71 eV in PBEsol. Its other charges were started only there, and on another site its levels may differ.", "Only the nearest neighbours are listed, so longer bonds may be left out.", "The remaining notes are on the crystal's structure and ground state.", "Without spin–orbit coupling, the gap in r²SCAN+rVV10 of a compound of Pb, Bi or Po can be far wider than the real one, as it is in PbTe and Bi₂Te₃.", "With spin–orbit coupling a gap in r²SCAN+rVV10 is usually too narrow, so it needn't be nearer the real one than the gap without."], "caution": "Some of these results are doubtful; see the notes after them.", "values": {"host_band_gap_eV": 1.92, "stable_charges": [3, 0, -1], "further_charges_may_be_stable": true, "transition_levels": [{"charges": "+3/0", "above_valence_band_eV": 0.49, "below_conduction_band_eV": 1.43}, {"charges": "0/-1", "above_valence_band_eV": 0.77, "below_conduction_band_eV": 1.15}], "formation_energy_with_fermi_level_at_valence_band_top_eV": {"+3": -0.69, "+2": 0.03, "+1": 0.39, "0": 0.79, "-1": 1.56}, "formation_energy_with_fermi_level_in_mid_gap_eV": 0.6, "growth_for_these_energies": {"favours_the_defect": "most", "chemical_potentials_from_elements_at_0_K_eV": {"Bi": 0.0, "Se": -0.73}, "in_equilibrium_with": ["the phases into which the crystal would decompose, in its place", "elemental Bi", "solid Bi₂Se₃ from the Materials Project"]}, "opposite_growth": {"chemical_potentials_from_elements_at_0_K_eV": {"Bi": -0.75, "Se": -0.23}, "in_equilibrium_with": ["the phases into which the crystal would decompose, in its place", "solid Bi₂Se₃ from the Materials Project", "solid Y₂Se₃ from the Materials Project", "solid Y₈Se₁₅ (structure by analogy)"], "adds_to_formation_energy_eV": 1.24}, "unpaired_electrons": {"+3": 0, "0": 1, "-1": 0}, "capture_of_a_carrier": {"charge_before": 0, "captures": "electron", "zero_phonon_line_eV": 1.15, "relaxation_energy_eV": 0.28, "mean_phonon_energy_meV": 16, "huang_rhys_factor": 18.2, "classical_barrier_to_nonradiative_capture_eV": 0.66, "emission_peak_if_radiative_eV": 0.86, "emission_width_at_300_K_eV": 0.29}}, "structure": {"cell": {"a": 7.117, "b": 4.118, "c": 10.389, "beta": 100.81}, "sites": [["Y", "2e", 0.235, 0.25, 0.4784], ["Bi", "2e", 0.3505, 0.25, 0.8555], ["Se", "2e", 0.5559, 0.25, 0.3531], ["Se", "2e", 0.748, 0.25, -0.0154], ["Se", "2e", 0.9761, 0.25, 0.6638]], "relaxed_in": "r²SCAN+rVV10", "starting_structure": "a calculated one from the Alexandria database"}, "ground_state": {"method": "r²SCAN+rVV10", "program": "our DFT code", "energy_above_hull_meV_per_atom": 36, "magnetic_order": "none"}, "notes_on_the_results": {"notes": ["Aligned by the mean electrostatic potential, HSE06's valence-band top lies 0.17 eV below r²SCAN+rVV10's, and its conduction-band bottom 0.11 eV above r²SCAN+rVV10's, whose gap is 1.64 eV with the supercell's settings. These values leave out spin–orbit coupling, which narrows the ground state's gap by 0.78 eV. Unless it is said below, a deep level stays put while those edges move, so its depth changes by that edge's shift.", "The level (+3/0) takes more than one electron at once (negative U), and there the charge +2 lies 0.22 eV higher and +1 lies 0.10 eV higher.", "At a charge of −1, it has 3 Bi at 3.02 to 3.06 Å and 1 Se at 3.56 Å, where Se had 3 Bi at 2.82 to 2.89 Å, and lies 0.5 Å off the site. At a charge of 0, with one unpaired electron and 56% of the atoms' spin on one Bi, it has 3 Bi at 3.10 to 3.24 Å and 3 Se at 3.44 to 3.72 Å, where Se had 3 Bi at 2.82 to 2.89 Å, and lies 0.6 Å off the site. At a charge of +3, it has 3 Se at 2.75 to 2.78 Å, where Se had 3 Bi at 2.82 to 2.89 Å (of which 3 Bi are now 4.00 to 4.34 Å away), and lies 1.7 Å off the site.", "At a charge of +1 it or the atoms near it can rearrange, but the best such structure that was found misses being stable by 0.10 eV where it comes nearest: it has 3 Se at 2.89 to 3.48 Å and 3 Bi at 3.20 to 3.49 Å, where Se had 3 Bi at 2.82 to 2.89 Å, and lies 0.8 Å off the site.", "These energies put the crystal 36 meV per atom above its competing phases of other formulas, so it is taken as level with them, which narrows the chemical potentials' range or fixes them.", "At a charge of 0 the defect can capture an electron from the conduction-band bottom, which frees 1.15 eV. The atoms then move, by 3.5 amu^½ Å in mass-weighted distance, and give 0.28 eV to phonons, so the emission peaks at 0.86 eV. Of that relaxation, 0.12 eV is the correction for the cell's size, mostly for the ions' polarisation beyond it. The motion and its forces are only those within the cell. By the forces that set off that motion, the phonons' mean energy is 16 meV, and so the Huang–Rhys factor is 18. That makes the band 0.16 eV wide at half its height in the cold, and 0.29 eV at 300 K. The two states' parabolas cross 0.66 eV up, which is the classical barrier to capture without light. Any error in HSE06's gap passes into these energies. Stiff modes rule the phonons' mean energy, so the Huang–Rhys factor is a lower bound. In our tests in GaN, this method's emission peaks were 0.15 to 0.9 eV too low.", "With the Fermi level less than 0.23 eV above the valence-band top, or less than 0.36 eV below the conduction-band bottom, its energy is below zero, so it would form until it had pushed the Fermi level back."], "on_the_method": {"known_error": "This sort of defect wasn't checked systematically, but donors' levels deeper than 0.1 eV were 0.4 eV from measured ones on average, and anion vacancies' 0.6 eV; formation energies were 0.5 eV off for Schottky and Frenkel pairs, nearly all in halides, and a like calculation of neutral oxygen vacancies was 0.8 eV off."}}, "run_times": {"this_property": ["Our DFT code, r²SCAN single point, 2 runs (10 atoms): 10 s (36 k-points) and 18 s (144 k-points) on 4 vCPUs (AMD EPYC).", "Our DFT code, r²SCAN single point with band energies (10 atoms, 36 k-points, bands at 89 k-points): 8 s on 16 vCPUs (AMD EPYC).", "Our DFT code, r²SCAN single point with band energies, 2 runs (10 atoms, 36 k-points): 14 s (bands at 19 k-points) and 16 s (bands at 41 k-points) on 4 vCPUs (AMD EPYC).", "Our DFT code, HSE06 single point with band energies (10 atoms, 36 k-points, bands at 5 k-points): 2.4 min on 16 vCPUs (AMD EPYC).", "Our DFT code, r²SCAN single point with band energies (10 atoms, 72 k-points, bands at 4 k-points): 16 s on 4 vCPUs (AMD EPYC).", "Our DFT code, r²SCAN DFPT Γ-point phonons, permittivity and Born charges with their ground state (10 atoms, 48 k-points, further k-points of its own for the field's response): 1.7 min on 16 vCPUs (AMD EPYC).", "pydefect, finite-size charge corrections, 23 runs: 2 to 4 s each on 4 vCPUs (AMD EPYC), summing to 64 s.", "Its runs, timed or not, include those on the perfect crystal, and any on an element, but not those behind its hull of competing phases."]}}